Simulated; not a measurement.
{"formula": "La3Ni2Ge2", "space_group": "Immm", "property": "relaxed structure and formation energy", "method": {"name": "r²SCAN", "program": "dft", "known_error": "On alloys and other crystals with few anions or none in our tests, it missed measured formation enthalpies by 0.05 eV per atom and volumes by 1.5% on average. Its competing phases and elements may have used any of our builds. Put on one zero, their energies agreed within 0.13 meV per atom in nine of ten, but about one magnetic run in fifty ended in another state."}, "notes": ["A learned potential took the relaxation's first steps, and DFT finished it. No distortion of lower symmetry was looked for, except any that an order of spins or orbitals brings, so the crystal may be unstable against one.", "The hull is built from a list of measured and predicted phases of these elements, in the same method. Most of those were relaxed by a learned potential and then loosely by DFT, which in a few left the potential's cell as it was.", "In our tests the cohesive energies of 22 transition metals missed by 0.4 eV per atom on average, and a compound carries its elements' errors in proportion.", "The states at the Fermi level are averaged over about 0.1 eV.", "A label such as La1 counts that element's sites, in the structure's order.", "The formation energy is relative to double hcp La, ferromagnetic fcc Ni and diamond Ge.", "Our list of phases has no other structure of this formula, so none was compared."], "values": {"formation_energy_eV_per_atom": -0.688, "energy_above_hull_meV_per_atom": 38, "cohesive_energy_eV_per_atom": 4.81, "band_gap_eV": 0.0, "states_at_fermi_level_per_eV_per_atom": 0.82, "unenhanced_sommerfeld_coefficient_mJ_per_K2_per_mol_of_atoms": 1.93, "density_g_per_cm3": 6.8, "volume_Å3_per_atom": 23.71, "magnetic_order": "none", "dimensions_of_bonding": 3, "is_polar": false, "nearest_neighbours_Å": {"Ni–Ni": 2.39, "Ni–Ge": 2.47, "La–Ni": 2.9, "La–Ge": 3.15}, "neighbours": {"La1": "4 Ge at 3.23 Å, 8 Ni at 3.29 Å and 4 La at 3.79 Å", "La2": "2 Ni at 2.90 Å, 5 Ge (4 at 3.15 and 1 at 3.32 Å) and 6 La (2 at 3.79 and 4 at 4.02 Å)", "Ni": "1 Ni at 2.39 Å, 2 Ge at 2.47 Å and 6 La (2 at 2.90 and 4 at 3.29 Å)", "Ge": "2 Ni at 2.47 Å (122° apart) and 7 La (4 at 3.15, 2 at 3.23 and 1 at 3.32 Å)"}, "lowest_mixture_of_other_formulas": [{"formula": "La4Ge3", "space_group": "I-43d", "share_of_atoms": 0.538, "formation_energy_eV_per_atom": -0.974, "structure_is_by_analogy": true}, {"formula": "La2Ni7", "space_group": "P6_3/mmc", "share_of_atoms": 0.297, "formation_energy_eV_per_atom": -0.257, "structure_is_from": "the Materials Project"}, {"formula": "LaNiGe", "space_group": "I4_1md", "share_of_atoms": 0.165, "formation_energy_eV_per_atom": -0.765, "structure_is_by_analogy": true}], "energy_above_that_mixture_meV_per_atom": 38}, "structure": {"cell": {"a": 4.319, "b": 4.355, "c": 17.645}, "sites": [["La", "2a", 0, 0, 0], ["La", "4j", 0.5, 0, 0.1764], ["Ni", "4i", 0, 0, 0.4322], ["Ge", "4j", 0.5, 0, 0.3646]], "relaxed_in": "r²SCAN", "before_relaxation": {"source": "a calculated one from the Alexandria database", "space_group": "Immm", "cell": {"a": 4.328, "b": 4.342, "c": 17.749}, "sites": [["La", "2a", 0, 0, 0], ["La", "4j", 0.5, 0, 0.178], ["Ni", "4i", 0, 0, 0.4318], ["Ge", "4j", 0.5, 0, 0.3639]]}}, "notes_on_the_results": {"notes": ["The relaxed crystal is itself among the listed phases, one from Alexandria.", "No lower state came from starting with parallel or opposed spins."]}, "run_times": {"relaxation_and_ground_state": ["The learned potential PET-OMat, first guess at the structure, which DFT may not use (7 atoms): 8 s on 4 vCPUs (Intel Xeon).", "r²SCAN single point, 7 runs (7 atoms): from 10 s (200 k-points, light settings) to 28 s (200 k-points, spin-polarised, light settings) on 4 vCPUs (AMD EPYC), summing to 2.1 min.", "r²SCAN single point, 4 runs (14 atoms, 100 k-points, spin-polarised, light settings): 13 to 15 s each on 16 vCPUs (AMD EPYC), summing to 56 s.", "r²SCAN relaxation (7 atoms, 243 k-points, 5 steps): 12 s on 16 vCPUs (AMD EPYC).", "r²SCAN single point with band energies (7 atoms, 243 k-points, bands at 238 k-points): 12 s on 16 vCPUs (AMD EPYC).", "Together these used 30 vCPU-minutes."]}}